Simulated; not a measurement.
{"formula": "LaYIrO6", "space_group": "P-31c", "property": "phonon spectrum", "method": {"name": "harmonic phonons by finite displacements in r²SCAN", "program": "Our DFT code for the forces and phonopy 4.13 for the interpolation, with our own scripts for the force constants and sums", "known_error": "In our tests of r²SCAN, 11 of 136 crystals with a measured structure had an imaginary mode, and in 7 crystals whose lowest mode was at 20i to 73i cm⁻¹, VASP's lay within 9 cm⁻¹ of it."}, "notes": ["The force constants are from frozen waves at 6 distinct wavevectors, on a superlattice that is at least 11 Å across.", "Its magnetic state has less symmetry than its space group, as has any distortion that comes with it, which can split modes, and where it makes two kinds of one named point, the softer is listed.", "The LO–TO splitting is from Born charges and ε∞ found by perturbation theory in our DFT code with PBEsol+U, on the crystal as relaxed in PBEsol+U, with a U of 2.5 eV on Ir, so the longitudinal modes and the highest frequency are less sure than the rest.", "The zone's boundary is listed only where a wave doubles the cell.", "The dispersion's lines are in the reciprocal axes of the conventional cell, and run from Γ up to the wave that doubles the primitive cell. A point with * is interpolated, which is least sure for the lowest branches, and can make a real mode imaginary. At ζ = 0 the longitudinal modes have their shift for that direction. The moments make some equivalent directions unlike. Each line is only one of those, and its indices don't say which.", "A negative frequency is an imaginary one.", "The values leave out spin–orbit coupling.", "The remaining notes are on the crystal's structure and ground state.", "With spin–orbit coupling a gap in r²SCAN is usually too narrow, so it needn't be nearer the real one than the gap without.", "The magnetic orders were compared without spin–orbit coupling, which is strong on Ir, and can change which is lowest.", "r²SCAN can choose the wrong magnetic order, or give one to a crystal that really has none."], "caution": "Some of these results are doubtful; see the notes after them.", "structure": {"cell": {"a": 5.516, "c": 10.064}, "sites": [["La", "2b", 0, 0, 0], ["Y", "2c", "1/3", "2/3", 0.25], ["Ir", "2d", "2/3", "1/3", 0.25], ["O", "12i", 0.0428, 0.3803, 0.6409]], "relaxed_in": "r²SCAN", "starting_structure": "a calculated one from the Alexandria database"}, "values": {"has_imaginary_modes": true, "most_imaginary_frequency_cm-1": -32, "most_imaginary_at": "M", "highest_frequency_cm-1": 716, "optical_frequencies_at_gamma_cm-1": [47, 78, 78, 84, 95, 96, 105, 121, 122, 124, 157, 158, 162, 187, 187, 230, 232, 232, 243, 243, 269, 301, 302, 304, 312, 313, 337, 388, 388, 405, 405, 410, 419, 429, 430, 434, 435, 516, 526, 526, 529, 529, 531, 532, 547, 548, 554, 554, 691, 695, 716], "frequencies_at_zone_boundary_cm-1": {"M": [-32, 55, 63, 67, 86, 88, 88, 96, 101, 102, 103, 132, 135, 144, 176, 184, 194, 208, 214, 223, 229, 235, 236, 243, 285, 296, 297, 301, 341, 344, 389, 396, 397, 421, 421, 425, 433, 436, 443, 443, 516, 517, 529, 531, 536, 546, 549, 549, 570, 597, 647, 672, 692, 695], "A": [47, 47, 47, 47, 64, 64, 84, 84, 113, 113, 114, 114, 162, 162, 173, 173, 173, 173, 237, 237, 237, 237, 247, 247, 307, 307, 309, 309, 325, 325, 396, 396, 397, 397, 422, 422, 432, 432, 433, 433, 528, 528, 528, 528, 530, 530, 551, 551, 551, 551, 671, 671, 710, 710], "L": [47, 47, 62, 62, 77, 77, 92, 92, 101, 101, 120, 120, 138, 138, 181, 181, 199, 199, 218, 218, 234, 234, 244, 244, 288, 288, 300, 300, 342, 342, 394, 394, 408, 408, 423, 423, 434, 434, 443, 443, 518, 518, 532, 532, 538, 538, 546, 546, 582, 582, 662, 662, 692, 692]}, "dispersion_cm-1": {"(ζ, 0, 0)": {"ζ = 0": [0, 0, 0, 47, 78, 78, 84, 95, 99, 105, 122, 124, 140, 157, 159, 162, 187, 187, 230, 232, 243, 243, 254, 269, 301, 304, 312, 313, 314, 337, 388, 405, 405, 410, 414, 419, 430, 434, 435, 465, 516, 526, 526, 529, 529, 532, 547, 548, 554, 554, 639, 691, 695, 716], "ζ = 1/4*": [35, 43, 59, 70, 77, 82, 87, 93, 104, 108, 116, 120, 127, 148, 165, 173, 183, 193, 230, 230, 234, 241, 247, 258, 290, 300, 307, 307, 334, 336, 387, 397, 399, 418, 418, 422, 430, 439, 439, 453, 517, 519, 526, 528, 537, 542, 548, 553, 557, 574, 652, 670, 695, 714], "ζ = 1/2": [-31, 55, 64, 67, 86, 88, 89, 96, 101, 102, 103, 132, 135, 145, 176, 184, 194, 209, 213, 222, 229, 235, 237, 243, 283, 294, 299, 301, 340, 344, 389, 396, 398, 421, 423, 425, 433, 437, 442, 443, 516, 517, 529, 530, 535, 546, 549, 549, 571, 597, 647, 675, 695, 700]}, "(ζ, ζ, 0)": {"ζ = 0": [0, 0, 0, 47, 78, 78, 84, 95, 99, 105, 121, 124, 140, 158, 158, 162, 187, 187, 230, 232, 243, 243, 253, 269, 301, 303, 312, 313, 315, 337, 388, 405, 405, 410, 414, 419, 429, 434, 435, 466, 516, 526, 526, 529, 529, 531, 547, 548, 554, 554, 640, 691, 695, 716], "ζ = 1/3*": [59, 60, 67, 67, 84, 84, 86, 95, 99, 108, 108, 111, 149, 150, 177, 183, 192, 192, 220, 221, 232, 239, 241, 242, 288, 288, 299, 301, 339, 343, 389, 389, 401, 419, 421, 428, 428, 429, 444, 444, 519, 523, 524, 529, 530, 540, 546, 546, 604, 604, 643, 661, 693, 699], "ζ = 1/2": [-31, 55, 64, 67, 86, 88, 89, 96, 101, 102, 103, 132, 135, 145, 176, 184, 194, 209, 213, 222, 229, 235, 237, 243, 283, 294, 299, 301, 340, 344, 389, 396, 398, 421, 423, 425, 433, 437, 442, 443, 516, 517, 529, 530, 535, 546, 549, 549, 571, 597, 647, 675, 695, 700]}, "(0, 0, ζ)": {"ζ = 0": [0, 0, 0, 61, 78, 78, 84, 95, 96, 105, 121, 122, 154, 157, 158, 162, 187, 187, 232, 232, 240, 243, 243, 269, 301, 302, 304, 312, 313, 337, 388, 388, 405, 405, 419, 424, 429, 430, 434, 435, 526, 526, 529, 529, 531, 532, 547, 548, 554, 554, 634, 691, 695, 716], "ζ = 1/4*": [24, 24, 36, 66, 66, 69, 80, 98, 104, 104, 119, 120, 157, 162, 162, 163, 183, 183, 233, 234, 241, 241, 242, 259, 304, 306, 311, 311, 312, 334, 390, 391, 402, 403, 420, 423, 430, 431, 433, 434, 526, 527, 529, 529, 531, 531, 548, 549, 553, 553, 647, 686, 701, 715], "ζ = 1/2": [47, 47, 47, 47, 64, 64, 84, 84, 113, 113, 114, 114, 162, 162, 173, 173, 173, 173, 237, 237, 237, 237, 247, 247, 307, 307, 309, 309, 325, 325, 396, 396, 397, 397, 422, 422, 432, 432, 433, 433, 528, 528, 528, 528, 530, 530, 551, 551, 551, 551, 671, 671, 710, 710]}}, "density_of_states": {"bin_width_cm-1": 40, "percent_of_modes": [1, 9, 11, 5, 7, 7, 4, 7, 4, 4, 11, 3, 2, 13, 3, 0, 4, 4], "percent_imaginary": 0.1}, "mean_frequency_cm-1": null, "zero_point_energy_meV_per_atom": null, "vibrational_entropy_J_per_K_mol_atoms": null, "isochoric_heat_capacity_J_per_K_mol_atoms": null}, "ground_state": {"method": "r²SCAN", "program": "our DFT code", "energy_above_hull_meV_per_atom": 64, "magnetic_order": "antiferromagnetic"}, "notes_on_the_results": {"notes": ["There are imaginary modes at 2 of the 6 wavevectors that were calculated. The lowest calculated mode is 32i cm⁻¹ at M. It has 49% of its kinetic energy on La, 31% on Y and 14% on O. So the crystal would distort at 0 K, unless zero-point motion prevents it. Heat can make such a structure stable, which harmonic phonons can't show.", "The optical frequencies at Γ are without the shift of the longitudinal modes, which takes none above the highest.", "The sums over the modes don't count as values, since they need every mode to be real. With every imaginary mode, which is 0.1% of all, taken as a real one of the same size, the sums over the zone give a mean frequency of 327 cm⁻¹, a zero-point energy of 60.8 meV per atom, and at 298 K an entropy of 22.6 and a heat capacity of 19.7 J/(K·mol of atoms). The lowest gap in the spectrum runs from 269 to 282 cm⁻¹.", "The forces are those of its calculated antiferromagnetic order at 0 K.", "The remaining notes are on the crystal's structure and ground state.", "The ground state's band edges weren't searched for again with spin–orbit coupling, so its gap with that may be too wide.", "Without a U, the gap in r²SCAN of a compound with moments on an open d shell can be several times too narrow."]}, "run_times": {"this_property": ["Our DFT code, r²SCAN single point, 134 runs (spin-polarised): from 61 s (36 atoms, 120 k-points) to 5.3 min (72 atoms, 60 k-points) on 16 vCPUs (AMD EPYC), summing to 6.8 h.", "Our DFT code, PBEsol+U single point (36 atoms, 16 k-points, spin-polarised): 35 s on 4 vCPUs (AMD EPYC).", "Our DFT code, PBEsol+U single point, 2 runs (36 atoms, spin-polarised): 25 s (72 k-points) and 27 s (96 k-points) on 16 vCPUs (AMD EPYC).", "Our DFT code, PBEsol+U relaxation (36 atoms, 45 k-points, spin-polarised, 6 steps): 31 s on 16 vCPUs (AMD EPYC).", "Our DFT code, PBEsol+U single point with band energies, 3 runs (36 atoms, 72 k-points, spin-polarised): from 35 s (bands at 20 k-points) to 88 s (bands at 93 k-points) on 16 vCPUs (AMD EPYC), summing to 2.7 min.", "Our DFT code, PBEsol+U DFPT permittivity and Born charges with their ground state (36 atoms, 72 k-points, further k-points of its own for the field's response, spin-polarised): 7.4 min on 16 vCPUs (AMD EPYC).", "phonopy, phonon spectrum and thermal properties from given force constants (18 atoms): 8 s on 4 vCPUs (AMD EPYC).", "phonopy, phonon density of states from given force constants (18 atoms): 4 s on 4 vCPUs (AMD EPYC).", "phonopy, phonon dispersion from given force constants (18 atoms): 2 s on 4 vCPUs (AMD EPYC).", "Together these used 113 vCPU-hours."]}}